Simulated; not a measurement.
{"formula": "ZnGaON", "space_group": "Pca2_1", "property": "refractive index and optical absorption", "method": {"name": "r²SCAN by independent particles, moved to HSE06's gap, without excitons, local fields, phonons or spin–orbit coupling", "program": "dft", "known_error": "In our tests on 54 crystals with direct gaps over 1.2 eV, it missed the refractive index measured below the gap by 3% on average, while Abbe numbers were about a quarter too high, and absorption near the edge was often only half the measured."}, "notes": ["The onsets share the error of HSE06's gap. In our tests on 150 semiconductors to which it gave 1 to 4 eV, HSE06 missed the measured gap by 0.3 eV on average, and was up to about 1 eV too narrow in ionic ones.", "The remaining notes are on the crystal's structure and ground state.", "The gap of an oxide of Zn, Cd, In or tetravalent Sn in r²SCAN is often half the real one."], "structure": {"cell": {"a": 5.561, "b": 6.41, "c": 5.206}, "sites": [["Zn", "4a", 0.0793, 0.1336, 0], ["Ga", "4a", 0.0875, 0.6168, 0.0008], ["O", "4a", 0.0736, 0.1325, 0.3904], ["N", "4a", 0.0905, 0.6184, 0.3695]], "relaxed_in": "r²SCAN", "starting_structure": "a calculated one from the Open Quantum Materials Database"}, "values": {"refractive_index_at_long_wavelengths": 2.09, "electronic_permittivity": 4.38, "refractive_index_at_589_nm": 2.18, "refractive_index_at_589_nm_by_polarisation": {"along a": 2.18, "along b": 2.16, "along c": 2.2}, "birefringence_at_long_wavelengths": 0.03, "birefringence_at_589_nm": 0.046, "abbe_number": null, "onset_of_direct_absorption_at_1_per_μm_eV": 2.7, "onset_above_band_gap_eV": 0.02, "onset_of_direct_absorption_at_10_per_μm_eV": 3.63, "direct_absorption_at_589_nm_per_μm": 0, "efficiency_of_an_ideal_solar_cell_0.5_μm_thick_by_direct_absorption_percent": 8.6}, "ground_state": {"method": "r²SCAN", "program": "dft", "energy_above_hull_meV_per_atom": 10, "magnetic_order": "none"}, "notes_on_the_results": {"notes": ["Every transition is moved up by 0.95 eV, which makes the least direct gap 2.68 eV, as in HSE06. That is also its band gap.", "The transition across r²SCAN's least direct gap, at Γ, is allowed: its Kane energy 2|p|²/m is 5.2 eV, as a mean over polarisations (7.6 along a, 0.00 along b and 7.9 along c). That is summed over the 2 transitions within about 0.03 eV of the lowest.", "Some polarisation reaches 1 per μm at 2.68 eV, and at 2.92 eV all of them do, a spread of 0.23 eV. By axis, it is first reached at 2.68 eV along a, 2.92 eV along b and 2.69 eV along c.", "Up to 10 eV, the mean ε₂, smoothed, has a peak of 4.5 at 8.7 eV.", "The mean index rises by 0.1054 from 656 to 486 nm, for an Abbe number of 11.2, which doesn't count, since the crystal absorbs at or near those wavelengths.", "Sunlight (AM1.5G) offers 4.2 mA/cm² above the band gap of 2.68 eV, of which a film 500 nm thick on a mirror, with no reflection at its front, absorbs 3.9. With only the radiative loss of a perfect absorber with that gap, a film's efficiency would be 8.6%.", "The remaining notes are on the crystal's structure and ground state.", "The crystal lies 10 meV per atom above another structure of this formula, one from our own calculations in space group P3m1."]}, "run_times": {"this_property": ["HSE06 single point (16 atoms, 54 k-points): 40 s on 16 vCPUs (AMD EPYC).", "r²SCAN single point with independent-particle optics, 2 runs (16 atoms, 96 k-points): 15 s (1 k-point for the optics, 23 empty bands) and 6.3 min (43 empty bands) on 4 vCPUs (AMD EPYC).", "Together these used 37 vCPU-minutes."]}}